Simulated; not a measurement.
{"formula": "AgCu2TeO6", "space_group": "C2/c", "property": "refractive index and optical absorption", "method": {"name": "r²SCAN by independent particles, moved to HSE06's gap, without excitons, local fields, phonons or spin–orbit coupling", "program": "dft", "known_error": "We have no test on magnets, and in our tests on 54 other crystals with direct gaps over 1.2 eV, it missed the refractive index measured below the gap by 3% on average."}, "notes": ["HSE06 can hold up moments and open a false gap in a compound of more than divalent copper that is really a metal.", "The onsets share the error of HSE06's gap. In our tests on 44 magnetic insulators of 3d metals, HSE06 missed the measured gap, mostly an edge of absorption, by 0.7 eV on average, and was usually too wide.", "The remaining notes are on the crystal's structure and ground state.", "r²SCAN binds monovalent Cu in oxides too weakly against divalent Cu and the metal, by about 0.1 eV for each Cu atom in our test against measurement. So it makes Cu₂O unstable against CuO and Cu, though the real one is stable.", "r²SCAN can choose the wrong magnetic order, or give one to a crystal that really has none."], "caution": "Some of these results are doubtful; see the notes after them.", "structure": {"cell": {"a": 10.416, "b": 8.236, "c": 6.772, "beta": 110.6}, "sites": [["Ag", "4e", 0, 0.1222, 0.25], ["Cu", "8f", 0.1872, 0.45, 0.1132], ["Te", "4e", 0, 0.7339, 0.25], ["O", "8f", 0.0323, 0.3081, 0.0446], ["O", "8f", 0.1201, 0.0882, 0.7378], ["O", "8f", 0.1596, 0.4129, 0.823]], "relaxed_in": "r²SCAN", "starting_structure": "a calculated one from the Alexandria database"}, "values": {"refractive_index_at_long_wavelengths": 2.55, "electronic_permittivity": 6.52, "refractive_index_at_589_nm": 3.58, "refractive_index_at_589_nm_by_polarisation": {"along b": 2.02, "nearly perpendicular to the ab plane": 2.77, "at 3° from a": 5.3}, "birefringence_at_long_wavelengths": 0.295, "birefringence_at_589_nm": 3.271, "abbe_number": null, "onset_of_direct_absorption_at_1_per_μm_eV": 1.79, "onset_above_band_gap_eV": 0.04, "onset_of_direct_absorption_at_10_per_μm_eV": 1.88, "direct_absorption_at_589_nm_per_μm": 32, "efficiency_of_an_ideal_solar_cell_0.5_μm_thick_by_direct_absorption_percent": 26.5}, "ground_state": {"method": "r²SCAN", "program": "dft", "energy_above_hull_meV_per_atom": 94, "magnetic_order": "antiferromagnetic"}, "notes_on_the_results": {"notes": ["Every transition is moved up by 1.32 eV, which makes the least direct gap 1.79 eV, as in HSE06. The band gap in HSE06 is 1.75 eV, and without phonons nothing is absorbed between the two.", "The transition across r²SCAN's least direct gap is weak: its Kane energy 2|p|²/m is 0.02 eV, as a mean over polarisations. No transition at that point up to 3.0 eV higher has a mean Kane energy of 1 eV. But absorption is strong just above that gap, so the transition across the least direct gap doesn't describe the edge.", "The polarisations' onsets lie close together: their spread, from where one reaches 1 per μm to where all do, is 0.03 eV.", "Up to 9 eV, the mean ε₂, smoothed by 0.1 eV, has peaks of 11 at 2.1 eV and 2.7 at 5.5 eV.", "Light of 589 nm lies above the direct gap, so the index there is the real part of a complex one, which we haven't tested and which can change fast with the wavelength. The mean index doesn't rise from 656 nm to 486, where it is 4.13 and 1.90, so it has no Abbe number.", "Sunlight (AM1.5G) offers 20.9 mA/cm² above the band gap of 1.75 eV, of which a film 500 nm thick on a mirror, with no reflection at its front, absorbs 19.8. With only the radiative loss of a perfect absorber with that gap, a film's efficiency would be 26.5%. That is as uncertain as the absorption near the edge.", "The shift exceeds the gap that it corrects, so the strength of the absorption near the edge is uncertain. Where that absorption is strong, the index is uncertain too, even at long wavelengths. In a magnet one shift for all transitions is crude, and those within an ion's own shell, which colour many such crystals, are missing. If p, d or f levels of Te form a band edge, spin–orbit coupling mixes them, which can brighten a weak or forbidden transition, though not one that parity forbids.", "The remaining notes are on the crystal's structure and ground state.", "Without a U, the gap in r²SCAN of a compound with moments on an open d shell can be several times too narrow."]}, "run_times": {"this_property": ["HSE06 single point with band energies (40 atoms, 18 k-points, bands at 8 k-points, spin-polarised): 77 s on 32 vCPUs (AMD EPYC).", "r²SCAN single point with independent-particle optics (40 atoms, 162 k-points, 335 bands, k·p interpolation between the k-points, spin-polarised): 4.7 min on 16 vCPUs (AMD EPYC).", "r²SCAN single point with independent-particle optics (40 atoms, 162 k-points, 1 k-point for the optics, 46 empty bands, spin-polarised): 5.3 min on 16 vCPUs (AMD EPYC).", "Together these used 3.4 vCPU-hours."]}}